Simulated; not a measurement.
{"formula": "Zn2TeS", "space_group": "P-4m2", "property": "dielectric response", "method": {"name": "r²SCAN perturbation theory, at 0 K", "program": "dft", "known_error": "In our tests against measurements, in r²SCAN, electronic permittivities of main-group and closed-shell compounds were typically 4% too high (65 crystals), and static ones under 20 were 4% off (85, mostly measured at room temperature)."}, "notes": ["In our tests on crystals that have gaps under 1.5 eV and no Pb or Bi, the electronic permittivity was up to 40% off.", "The indices and the reflectance, at normal incidence, hold well below the gap and above the vibrations, and the polarisability is by Clausius and Mossotti's relation. A single permittivity is a mean over directions, and the single index and the reflectance follow from the mean electronic permittivity. The principal indices are listed lowest first, and the birefringence is their spread.", "Tensors have x along a and y in the plane of a and b, and a Born tensor is that of the atom at its site's listed position, with a row for each direction of the field.", "The listed frequencies are harmonic, at Γ and transverse, with each degenerate set given once. Stability away from Γ wasn't calculated.", "The static permittivity is for a cell that keeps its shape, so it leaves out any part from a piezoelectric strain.", "The values leave out spin–orbit coupling.", "The remaining notes are on the crystal's structure and ground state.", "The gap in r²SCAN is typically 20 to 30% too narrow, by our tests.", "With spin–orbit coupling a gap in r²SCAN is usually too narrow, so it needn't be nearer the real one than the gap without."], "caution": "Some of these results are doubtful; see the notes after them.", "values": {"static_permittivity": 10.0, "electronic_permittivity": 6.73, "ionic_permittivity": 3.31, "refractive_index": 2.59, "principal_refractive_indices": [2.591, 2.595, 2.595], "birefringence": 0.004, "reflectance_below_the_gap": 0.197, "electronic_polarisability_Å3_per_formula_unit": 14.9, "static_permittivity_tensor": [[10.1, 0, 0], [0, 10.1, 0], [0, 0, 9.83]], "electronic_permittivity_tensor": [[6.73, 0, 0], [0, 6.73, 0], [0, 0, 6.71]], "born_charges_e": [{"site": "Zn", "mean": 2.05, "tensor": [[2.09, 0, 0], [0, 2.01, 0], [0, 0, 2.05]]}, {"site": "Te", "mean": -1.71, "tensor": [[-1.59, 0, 0], [0, -1.59, 0], [0, 0, -1.95]]}, {"site": "S", "mean": -2.39, "tensor": [[-2.5, 0, 0], [0, -2.5, 0], [0, 0, -2.16]]}], "infrared_active_frequencies_cm-1": [71, 180, 191, 251, 263], "permittivity_that_each_adds": [0.03, 0.53, 0.87, 1.37, 0.51], "other_optical_frequencies_cm-1": [191], "highest_polar_longitudinal_frequency_cm-1": 295}, "structure": {"cell": {"a": 4.081, "c": 5.728}, "sites": [["Zn", "2g", 0, 0.5, 0.2813], ["Te", "1a", 0, 0, 0], ["S", "1c", 0.5, 0.5, 0.5]], "relaxed_in": "r²SCAN", "starting_structure": "a calculated one from the Open Quantum Materials Database"}, "ground_state": {"method": "r²SCAN", "program": "dft", "energy_above_hull_meV_per_atom": 68, "magnetic_order": "none"}, "notes_on_the_results": {"notes": ["The k-mesh may be coarse for the vibrations. It wasn't refined further, since a small error in their forces would change the static permittivity by under 4%.", "The least direct gap is only 1.42 eV in r²SCAN, whose gaps are usually too narrow, so the electronic permittivity and the figures that grow with it may be too large. In our tests r²SCAN's ε∞ was 7% above measurement in GaAs, but 29% in Cu₂O, whose band edge has d states.", "Of the 3.31 that the ions add to the mean permittivity, 1.37 comes from the vibration at 251 cm⁻¹ (kinetic energy 79% S and 20% Zn), 0.87 from that at 191 cm⁻¹ (63% Zn and 37% Te) and 0.53 from that at 180 cm⁻¹ (54% Te and 44% Zn). The polar vibrations' mean frequency, weighted by what each adds and taken over inverse squares, is 217 cm⁻¹. That leaves out those under 180 cm⁻¹, which together add only 0.03.", "The lowest optical vibration's kinetic energy is 72% Zn, 18% Te and 10% S, and the highest one's 87% S and 11% Zn."]}, "run_times": {"this_property": ["r²SCAN DFPT Γ-point phonons, permittivity and Born charges with their ground state (4 atoms, 256 k-points, 864-point k-mesh for the density and further k-points of its own for the field's response): 86 s on 4 vCPUs (Intel Xeon)."]}}